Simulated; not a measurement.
{"formula": "Ca2Ti3O8", "space_group": "C2/m", "property": "Bader charges", "method": {"name": "r²SCAN, with Bader's analysis of the density", "program": "our DFT code", "known_error": "In our tests on over 100 crystals, our DFT code's and VASP's mean charges of an element differed by 0.01 e in the median, and by about 0.3 e at most, in perchlorates, where our DFT code's match a calculation with all the electrons."}, "notes": ["Sites are numbered by element in the order of the structure's list, and are given only where an element's atoms differ by 0.05 e or more.", "A Bader charge is not an oxidation state: in a salt it's usually smaller, and in an alloy it also counts how the atoms share the space.", "Our own script averages the atoms' charges, and gives any maximum of the density on a bond between two like atoms of a non-metal or metalloid to those atoms.", "The remaining notes are on the crystal's structure and ground state.", "In a wide-gap oxide of Ti, V, Nb, Ta, Mo or W, the gap in r²SCAN is typically 0 to 15% below the measured edge of absorption, by our tests."], "values": {"mean_charges_e": {"Ca": 1.63, "Ti": 2.32, "O": -1.28}, "charges_of_unlike_sites_e": {"O1": -1.3, "O2": -1.22, "O3": -1.29}, "mean_basin_volumes_Å3": {"Ca": 12.3, "Ti": 6.9, "O": 14.3}}, "structure": {"cell": {"a": 11.134, "b": 6.07, "c": 5.05, "beta": 110.51}, "sites": [["Ca", "4i", 0.2747, 0, 0.8382], ["Ti", "2a", 0, 0, 0], ["Ti", "4h", 0, 0.2662, 0.5], ["O", "4i", 0.0994, 0, 0.4054], ["O", "4i", 0.3965, 0, 0.548], ["O", "8j", 0.1037, 0.2201, 0.8933]], "relaxed_in": "r²SCAN", "starting_structure": "a calculated one from the Materials Project"}, "ground_state": {"method": "r²SCAN", "program": "our DFT code", "energy_above_hull_meV_per_atom": 9, "magnetic_order": "none"}, "run_times": {"this_property": ["Our DFT code, r²SCAN single point with Bader charges (13 atoms, 240 k-points): 18 s on 4 vCPUs (AMD EPYC)."]}}